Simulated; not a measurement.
{"material": "amorphous Si₈₉Ca₁₁ oxynitride with 59% N", "nominal_atomic_percent": {"Ca": 4.47, "N": 35.01, "O": 24.33, "Si": 36.19}, "how_its_cells_were_made": "The learned potential PET-MAD-S 1.6 cooled 6 melts of about 100 atoms (starting temperature 3700 to 4000 K) at 81 to 88 K/ps, with its pressure corrected to DFT's, to 45% of their starting temperature, and then to 300 K in a few ps. VASP, in r²SCAN+rVV10 without spin, then relaxed each glass's atoms and volume at 0 K. Springs kept the hot anions from pairing. So fast a quench leaves more disorder than a real glass has, and the composition may really crystallise or unmix.", "cell": "Number 5 of 6. One cell's values scatter about the glass's.", "atoms_in_the_cell": {"Ca": 4, "N": 34, "O": 23, "Si": 35}, "structure": {"method": "A learned potential's quench, last relaxed in r²SCAN+rVV10 by our DFT code.", "cubic_cell_side_angstrom": 10.329, "positions_angstrom": {"Ca": [[7.89, 8.62, 8.98], [1.55, 8.76, 5.35], [6.64, 2.89, 0.18], [9.03, 5.34, 9.34]], "N": [[0.55, 3.24, 1.8], [5.19, 5.21, 9.36], [2.82, 1.44, 1.53], [9.97, 8.12, 1.92], [7.08, 3.7, 8.34], [1.51, 6.01, 1.39], [1.89, 2.31, 3.99], [2.56, 3.67, 0.01], [7.48, 6.5, 7.82], [0.18, 10.33, 10.23], [2.09, 6.17, 6.5], [0.14, 4.49, 4.86], [7.93, 8.83, 6.18], [7.91, 6.02, 5.06], [4.87, 8.28, 10.04], [10.06, 6.95, 6.5], [5.59, 5.41, 3.73], [5.88, 0.4, 5.4], [7.92, 0.06, 3.64], [3.76, 4.05, 5.19], [5.16, 5.39, 6.67], [2.06, 8.6, 0.76], [1.65, 8.85, 7.75], [4.21, 9.52, 2.37], [3.11, 3.81, 7.77], [3.58, 9.42, 5.02], [0.51, 6.78, 9.19], [5.99, 8.15, 4.28], [0.49, 0.3, 2.64], [8.08, 1.37, 6.64], [2.0, 1.31, 8.77], [3.17, 4.4, 2.65], [6.69, 3.37, 5.3], [8.38, 1.43, 1.13]], "O": [[8.97, 3.83, 6.57], [3.58, 1.42, 6.51], [1.1, 2.42, 6.51], [5.89, 1.07, 1.76], [8.35, 3.74, 3.44], [8.42, 4.11, 0.77], [4.44, 2.01, 3.55], [9.27, 2.26, 8.93], [9.74, 10.13, 7.93], [4.59, 9.6, 7.57], [6.54, 0.06, 9.16], [10.03, 10.07, 5.28], [4.67, 6.32, 1.39], [4.49, 2.48, 9.62], [8.21, 7.07, 0.09], [3.05, 6.47, 9.62], [0.91, 6.92, 4.06], [9.6, 5.59, 2.5], [3.56, 7.13, 3.53], [9.75, 2.0, 4.42], [7.49, 6.95, 2.54], [3.95, 0.14, 10.12], [7.51, 9.22, 1.25]], "Si": [[2.47, 2.25, 7.38], [0.66, 2.88, 5.02], [4.33, 0.91, 2.35], [3.32, 3.18, 3.85], [3.71, 9.09, 0.78], [9.59, 0.48, 3.87], [1.05, 7.24, 7.68], [7.39, 0.35, 1.94], [6.77, 6.62, 3.91], [0.71, 5.96, 5.44], [8.3, 7.79, 1.48], [8.55, 4.34, 4.99], [8.29, 2.81, 7.64], [5.1, 9.74, 9.08], [1.92, 4.34, 1.41], [2.99, 1.86, 10.17], [3.43, 5.01, 6.59], [6.92, 9.44, 4.86], [0.41, 6.68, 2.51], [4.33, 8.55, 3.83], [9.27, 4.05, 2.11], [8.95, 10.2, 6.55], [1.69, 6.99, 0.01], [5.43, 4.51, 5.2], [1.01, 10.14, 8.61], [4.17, 5.78, 2.83], [9.4, 1.3, 10.23], [4.6, 6.6, 10.14], [4.33, 0.02, 6.15], [3.86, 4.03, 9.28], [6.79, 1.78, 5.63], [0.62, 9.43, 1.34], [1.36, 1.81, 2.45], [6.32, 5.21, 7.96], [8.31, 7.02, 6.44]]}}, "density": {"method": "The volume that VASP's r²SCAN+rVV10 gave after the learned potential's quench.", "known_error": "It was 4% from the measured density (root mean square) in 45 oxide glasses and dense films.", "g_per_cm3": 3.0}, "thermal_conductivity": {"method": "Calculated by the harmonic theory of Allen and Feldman, in r²SCAN+rVV10 without spin, by our plane-wave PAW DFT code. That relaxed the cell's atoms again at its volume, to 0.003 eV/Å, and found its force constants by perturbation theory, at 500 eV and Γ. They were interpolated to 4×4×4 wavevectors, with the long-ranged forces of the Born charges. A mode's diffusivity sums its couplings to the others by the heat flux, and we gave that sum's delta function a Gaussian's standard deviation of 1.7 meV, which is four spacings of the lower half of the modes. The modes have Bose–Einstein statistics, and the structure is frozen at every temperature. Anharmonicity, the long free paths of sound waves, any electrons' heat and a film's interfaces are left out.", "known_error": "It usually reads low, and it failed its check on films. For about 55 bulk oxide glasses at room temperature, it gave a median 0.8 of the measured value, and 0.65 to 1.1 for eight in ten. About a quarter of those were measured as diffusivities, which we multiplied by our own heat capacities. For 19 oxide and nitride films the median was 0.8 too, but that range was 0.5 to 1.6, and it predicted the changes between one laboratory's films no better than assuming none. In–Zn and In–Ga–Zn oxides read 0.45 to 0.75, and no oxide of Hf or Zr could be checked. Other temperatures are nearly unchecked, and the cold values can be much lower still, as Si₃N₄'s was at 100 K.", "at_300_k_w_per_m_k": 1.24, "along_x_y_and_z_at_300_k_w_per_m_k": [1.12, 1.25, 1.35], "by_temperature_w_per_m_k": {"100 K": 0.474, "150 K": 0.752, "200 K": 0.964, "250 K": 1.12, "300 K": 1.24, "400 K": 1.4, "500 K": 1.5, "600 K": 1.56}}, "dielectric_response": {"method": "Perturbation theory in r²SCAN+rVV10 by our DFT code, on a shifted 2×2×2 mesh, with the ions' part from the harmonic modes at Γ. One soft mode can dominate that part in a cell.", "known_error": "These weren't themselves checked against measurements. In 356 oxide cells both constants were a median 2% above those of a method in VASP, whose static constant erred by about 25% against measured oxides. That one was 1.6 to 1.8 times too high for five of nine films with much La or Zr, and only 0.4 to 0.6 of the four highest measured constants, those of Nb₂O₅, SrTa₂O₆, LaLuO₃ and a bismuth borate.", "electronic_dielectric_constant": 3.54, "static_dielectric_constant": 8.32, "mean_born_charges_e": {"Ca": 2.44, "N": -2.35, "O": -1.97, "Si": 3.31}}, "run_times": ["r²SCAN+rVV10 relaxation, perturbation theory with a field and Allen–Feldman sums in our DFT code (96 atoms): 295 s on 16 vCPUs (AMD EPYC)."]}